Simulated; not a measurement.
{"formula": "YAgBi2S5", "space_group": "Cmc2_1", "property": "electric field gradients and quadrupole couplings", "method": {"name": "r²SCAN+rVV10", "program": "dft", "known_error": "In our tests on 74 crystals, 83 quadrupole couplings of various elements lay typically 10% from the measured ones, and within 25% four times in five, though small ones can be far off."}, "notes": ["The gradients are for atoms at rest. Vzz is the tensor's principal value of largest size. A coupling is the size of eQVzz/h, for the isotope's tabulated quadrupole moment Q (Stone, IAEA, INDC(NDS)-0833, 2021, and for Bi arXiv:2503.19488). A site's number counts its element's sites in the structure's order. The gradients are calculated with harder PAW data than usual, which can change the gradients at elements other than Bi by about a tenth.", "Spin–orbit coupling is left out, which can move the gradients at and beside Bi. In our tests it moved some heavy elements' by next to nothing, and Bi's in Bi₂Se₃ by over half.", "The remaining notes are on the crystal's structure and ground state.", "The ground state's two gaps alone don't show whether spin–orbit coupling has inverted the bands.", "r²SCAN+rVV10 puts Cu's and Ag's filled d levels too high, so such a compound's gap is typically 0.6 to 1.1 eV too narrow, and can close.", "With spin–orbit coupling a gap in r²SCAN+rVV10 is usually too narrow, unless the bands are inverted, so it needn't be nearer the real one than the gap without."], "caution": "Some of these results are doubtful; see the notes after them.", "structure": {"cell": {"a": 4.001, "b": 17.246, "c": 12.739}, "sites": [["Ag", "4a", 0, 0.0488, 0], ["Y", "4a", 0, 0.2949, 0.4636], ["Bi", "4a", 0, 0.3635, 0.7813], ["Bi", "4a", 0, 0.3932, 0.1983], ["S", "4a", 0, -0.0064, 0.1751], ["S", "4a", 0, 0.1368, 0.4231], ["S", "4a", 0, 0.1953, 0.1046], ["S", "4a", 0, 0.2141, 0.8092], ["S", "4a", 0, 0.4433, 0.3885]], "relaxed_in": "r²SCAN+rVV10", "starting_structure": "a calculated one from the Alexandria database"}, "values": {"sites": {"Ag": {"Vzz_1e21_V_per_m2": 10.1, "asymmetry": 0.98}, "Y": {"Vzz_1e21_V_per_m2": -1.09, "asymmetry": 0.63}, "Bi1": {"Vzz_1e21_V_per_m2": -28.6, "asymmetry": 0.37, "Vzz_axis": "at 28° to its shortest bond (to S)", "isotope": "209Bi", "quadrupole_coupling_size_MHz": 292, "highest_NQR_line_MHz": 48.1}, "Bi2": {"Vzz_1e21_V_per_m2": -35.0, "asymmetry": 0.57, "Vzz_axis": "at 22° to its shortest bond (to S)", "isotope": "209Bi", "quadrupole_coupling_size_MHz": 357, "highest_NQR_line_MHz": 57.9}, "S1": {"Vzz_1e21_V_per_m2": -8.65, "asymmetry": 0.35, "isotope": "33S", "quadrupole_coupling_size_MHz": 14.5, "highest_NQR_line_MHz": 7.4}, "S2": {"Vzz_1e21_V_per_m2": -10.8, "asymmetry": 0.34, "isotope": "33S", "quadrupole_coupling_size_MHz": 18.2, "highest_NQR_line_MHz": 9.27}, "S3": {"Vzz_1e21_V_per_m2": -1.6, "asymmetry": 0.97, "isotope": "33S", "quadrupole_coupling_size_MHz": 2.68, "highest_NQR_line_MHz": 1.54}, "S4": {"Vzz_1e21_V_per_m2": 8.51, "asymmetry": 0.02, "isotope": "33S", "quadrupole_coupling_size_MHz": 14.3, "highest_NQR_line_MHz": 7.14}, "S5": {"Vzz_1e21_V_per_m2": 12.1, "asymmetry": 0.26, "isotope": "33S", "quadrupole_coupling_size_MHz": 20.3, "highest_NQR_line_MHz": 10.3}}}, "ground_state": {"method": "r²SCAN+rVV10", "program": "dft", "energy_above_hull_meV_per_atom": 62, "magnetic_order": "none"}, "notes_on_the_results": {"notes": ["By Löwdin's projections, Bi1's p orbital along the axis of Vzz holds 0.77 electrons, and the two across it 0.69 each on average; Bi2's p orbital along the axis of Vzz holds 0.81 electrons, and the two across it 0.70 each on average. These counts move charge from anions to cations, so they compare only between sites with like neighbours, and to about 0.03 electron. In our tests an imbalance of under 0.2 electron followed the gradient poorly.", "Where the asymmetry is near 1, Vzz's sign and axis say little.", "The remaining notes are on the crystal's structure and ground state.", "The crystal's relaxation moved far from the starting structure."]}, "run_times": {"this_property": ["r²SCAN+rVV10 single point with electric field gradients (18 atoms, 120 k-points, 800 eV cutoff): 50 s on 16 vCPUs (AMD EPYC).", "r²SCAN+rVV10 single point (18 atoms, 120 k-points): 31 s on 16 vCPUs (AMD EPYC).", "Together these used 22 vCPU-minutes."]}}